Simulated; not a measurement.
{"material": "amorphous Ta₂O₅", "defect": "Pt in place of Ta", "method": "These results are calculated by density functional theory, in the hybrid HSE06 unless a key names another functional. The film is modelled by 6 periodic cells, with no surface, which were chosen from 8 for a low energy and a wide gap. First the learned potential PET-MAD-S 1.6 quenched them from the melt at about 70 K/ps, with springs to keep hot anions from pairing. r²SCAN then aged each by keeping whichever of over 100 local disturbances lowered it, and r²SCAN+rVV10 relaxed it to zero stress. Plain r²SCAN then relaxed its atoms once more. Each site is a random Ta atom of a cell. The film only relaxes about the defect, and isn't melted or annealed with it, so an impurity that was there during growth may be bonded otherwise. Our plane-wave PAW DFT code relaxed each charge at fixed volume and spin, first in r²SCAN (500 eV) from distorted starts and from the neighbouring charges' structures, and then in HSE06 (450 eV) from the best of those, at Γ. Spin–orbit coupling and zero-point motion are left out. Charged cells have Kumagai and Oba's correction, and vertical levels that of Gake et al., both in our own code, with the film's dielectric constants from perturbation theory in r²SCAN, at Γ in one to three of its cells.", "known_error": "In our tests, mostly on vacancies, H and main-group guests in oxides and nitrides, a site's thermodynamic level in HSE06 moved by 0.05 eV in VASP at the same structures (root mean square), by 0.2 in a cell four times as large, and by 0.2 with 60% more starts, which moved a mean of six sites by 0.1. Most hardly moved, and a few by 1 eV or more. Those starts moved HSE06's vertical levels by 0.4 eV, and formation energies in both HSE06 and r²SCAN by 0.2, apart from two sites in Si₃N₄. Where we compared them, HSE06's gaps of such cells lay from about 1.5 eV under measured ones (SiO₂ and AlN) to about 1 over (Nb₂O₅), so whether a level near an edge is in a real film's gap isn't settled.", "check_against_measurements": "In HSE06, eleven vertical levels in amorphous oxides were 0.9 eV from measured absorption, photoemission and detrapping energies (root mean square), which misses our bar of 0.6, though an absorption also has the attraction that these leave out. The error in a change was 1.2 eV, against 2.1 for predicting none. HSE06's thermodynamic levels in two silicate glasses failed against redox potentials in melts: under 80% of pairs were in order, and changes were worse than predicting none. A melt compensates each charge and these cells don't, and the errors follow the defect's charge, by about 1 eV for each unit.", "definitions": "A level is the Fermi level at which two relaxed charges are equal in energy, whatever barrier lies between them. A vertical level keeps the atoms of its first charge, and has no attraction between electron and hole. Each method's edges are its own highest filled and lowest empty levels of the same cell with nothing added. They can be tail states, and they and the film's own traps can lie on the miscoordinated atoms that a fast quench leaves. U is the level at which a charge gains an electron less that at which it loses one. It is given only at sites where every carrier is on or beside the defect, and the spin on the Pt changes in both steps with no bond between anions made or broken, so its mean needn't be the difference of the mean levels. A carrier counts as spread if under about half of it lies in a sphere of 15 atoms' volume. So small a cell can't hold a shallow, hydrogen-like state. A state with no unpaired electron is spin-restricted. Each method has its own state of each charge, which is the lowest that it found, except that one with a spread carrier has to be 0.7 eV lower to count, and one with a carrier trapped elsewhere 0.5 eV. Charges that weren't tried can be lower, as the film itself can trap further carriers. A bond is any contact within 0.45 Å of the covalent radii's sum that no third atom bridges at over 80°. Formation energies have the Fermi level at the method's own valence edge, and exchange atoms with fcc Pt and bcc Ta. They leave out what the glass itself gained, where undoing the defect shows a gain. If the Pt held all the change, its formal valence would be the charge plus 5. An atom's spin or share is that in its Voronoi cell.", "charges_tried": ["0", "−1", "−2", "−3", "−4"], "charges_left_out_as_too_large_for_the_cell": ["−5"], "site": "5 of 6", "place_angstrom": [6.83, 4.14, 3.71], "bonds_of_the_Ta_that_was_there_in_r2scan": "O at 1.86, O at 1.90, O at 1.95, O at 1.96, O at 2.08, O at 2.21 Å", "the_host_cells_atoms_by_number_of_bonds_in_r2scan": {"O": {"2": 46, "3": 28, "4": 1}, "Ta": {"5": 4, "6": 22, "7": 4}}, "structure_before_relaxing_made_from_the_r2scan_host": {"lattice_angstrom": [[11.188, -0.169, 0.145], [-0.169, 11.082, -0.002], [0.145, -0.003, 11.201]], "positions_angstrom": {"O1": [6.1, 0.51, 3.44], "O2": [3.11, 2.19, 7.35], "O3": [4.38, 4.87, 0.02], "O4": [6.13, 5.09, 5.58], "O5": [0.82, 10.47, 2.0], "O6": [4.6, 9.61, 4.82], "O7": [9.09, 10.78, 1.97], "O8": [0.57, 0.98, 8.39], "O9": [0.73, 4.13, 7.54], "O10": [9.71, 7.68, 3.4], "O11": [3.5, 2.63, 1.59], "O12": [9.59, 8.35, 9.29], "O13": [4.01, 9.97, 1.25], "O14": [8.76, 10.92, 9.41], "O15": [4.6, 9.09, 10.07], "O16": [3.33, 5.51, 2.93], "O17": [3.1, 0.1, 9.02], "O18": [5.71, 1.5, 1.23], "O19": [4.59, 2.23, 10.13], "O20": [6.05, 4.83, 8.09], "O21": [6.39, 0.8, 9.21], "O22": [9.71, 0.14, 6.88], "O23": [9.81, 6.3, 5.38], "O24": [10.11, 3.0, 6.06], "O25": [3.86, 6.84, 5.2], "O26": [0.37, 4.98, 4.87], "O27": [10.15, 3.55, 3.37], "O28": [6.95, 10.17, 12.5], "O29": [2.79, 3.98, 9.33], "O30": [-0.03, 6.55, 7.56], "O31": [8.14, 2.35, 8.05], "O32": [9.14, 8.61, 0.85], "O33": [0.93, 9.66, 8.52], "O34": [7.57, 3.11, 5.21], "O35": [7.09, 9.66, 7.77], "O36": [0.01, 6.6, 10.35], "O37": [0.49, 1.55, 3.14], "O38": [0.89, 6.17, 2.88], "O39": [8.79, 1.08, 3.94], "O40": [1.52, 7.44, 5.15], "O41": [5.89, 5.18, 2.36], "O42": [2.36, 9.25, 3.44], "O43": [8.45, 7.59, 7.0], "O44": [1.82, 1.86, 10.88], "O45": [2.09, 7.64, 9.39], "O46": [1.74, 10.23, 5.74], "O47": [2.69, 7.3, 1.06], "O48": [7.92, 6.28, 9.79], "O49": [4.79, 10.83, 7.16], "O50": [7.19, 0.45, 6.14], "O51": [6.9, 3.79, 10.48], "O52": [0.43, 8.21, 1.3], "O53": [1.65, 4.66, 0.56], "O54": [2.71, 4.32, 5.5], "O55": [5.72, 6.98, 11.16], "O56": [10.16, 5.57, 1.59], "O57": [7.99, 1.14, 0.3], "O58": [3.09, 0.8, 3.71], "O59": [7.5, 2.82, 2.52], "O60": [0.53, 1.07, 5.44], "O61": [8.24, 5.35, 3.58], "O62": [7.25, 9.03, 10.39], "O63": [5.06, 3.07, 3.88], "O64": [3.33, 8.65, 7.23], "O65": [7.87, 9.23, 5.02], "O66": [10.68, -0.37, -0.19], "O67": [5.18, 7.85, 2.11], "O68": [5.91, 7.12, 8.54], "O69": [3.61, 5.64, 7.52], "O70": [5.64, 2.48, 7.24], "O71": [10.62, 9.77, 4.23], "O72": [2.04, 9.85, 10.88], "O73": [10.64, 8.9, 6.71], "O74": [8.71, 4.79, 7.34], "O75": [5.92, 7.94, 6.22], "Ta76": [8.67, 10.23, 11.2], "Ta77": [4.54, 1.67, 2.87], "Ta78": [6.48, 2.0, 10.72], "Ta79": [2.9, 3.38, -0.1], "Ta80": [3.0, 8.69, 5.35], "Ta81": [2.57, 3.99, 7.44], "Ta82": [1.21, 0.3, 10.06], "Ta83": [7.77, 7.99, 8.67], "Ta84": [10.18, 5.46, 3.55], "Ta85": [0.65, 6.26, 0.85], "Ta86": [8.11, 0.46, 7.83], "Ta87": [3.06, 9.19, 9.05], "Ta88": [5.53, 8.94, 0.55], "Ta89": [11.35, 10.69, 7.07], "Ta90": [5.21, 6.3, 6.72], "Ta91": [6.24, 5.57, 9.9], "Ta92": [4.51, 6.12, 1.58], "Ta93": [7.18, 3.6, 6.96], "Ta94": [10.26, 9.18, 2.29], "Ta95": [4.57, 1.22, 8.19], "Ta96": [10.3, 2.02, 4.45], "Ta97": [7.61, 0.88, 2.38], "Ta98": [10.47, 4.8, 6.7], "Ta99": [0.14, 7.77, 8.89], "Ta100": [9.44, 8.26, 5.37], "Ta101": [1.36, 0.01, 3.9], "Ta102": [2.2, 5.79, 4.43], "Ta103": [6.16, 9.85, 5.91], "Ta104": [2.3, 9.15, 1.49], "Pt105": [6.83, 4.14, 3.71]}}, "gap_in_hse06_ev": 4.89, "gap_in_r2scan_ev": 3.77, "levels": [{"charges": "0/−1", "above_valence_edge_in_hse06_ev": 1.42, "below_conduction_edge_in_hse06_ev": 3.47, "above_valence_edge_in_r2scan_ev": 0.8}, {"charges": "−1/−2", "above_valence_edge_in_hse06_ev": 3.29, "below_conduction_edge_in_hse06_ev": 1.6, "above_valence_edge_in_r2scan_ev": 2.53}, {"charges": "−2/−3", "above_valence_edge_in_hse06_ev": 3.36, "below_conduction_edge_in_hse06_ev": 1.53, "above_valence_edge_in_r2scan_ev": 2.62}, {"charges": "−3/−4", "above_valence_edge_in_hse06_ev": 4.83, "below_conduction_edge_in_hse06_ev": 0.05, "above_valence_edge_in_r2scan_ev": 3.88}], "vertical_levels": [{"from_charge": "0", "to_charge": "−1", "above_valence_edge_in_hse06_ev": 2.89, "below_conduction_edge_in_hse06_ev": 2.0}, {"from_charge": "−1", "to_charge": "0", "above_valence_edge_in_hse06_ev": 0.53, "below_conduction_edge_in_hse06_ev": 4.36}, {"from_charge": "−1", "to_charge": "−2", "above_valence_edge_in_hse06_ev": 4.77, "below_conduction_edge_in_hse06_ev": 0.12}, {"from_charge": "−2", "to_charge": "−1", "above_valence_edge_in_hse06_ev": 1.63, "below_conduction_edge_in_hse06_ev": 3.26}, {"from_charge": "−2", "to_charge": "−3", "above_valence_edge_in_hse06_ev": 4.75, "below_conduction_edge_in_hse06_ev": 0.14}, {"from_charge": "−3", "to_charge": "−2", "above_valence_edge_in_hse06_ev": 2.4, "below_conduction_edge_in_hse06_ev": 2.49}, {"from_charge": "−4", "to_charge": "−3", "above_valence_edge_in_hse06_ev": 2.06, "below_conduction_edge_in_hse06_ev": 2.83}], "u_by_charge_in_hse06_ev": {"−1": 1.86, "−2": 0.08, "−3": 1.47}, "states_in_hse06": [{"charge": "0", "unpaired_electrons": 1, "carriers": "on or beside the defect", "lowest_of_the_charges_tried_at_fermi_levels": "below 1.42 eV", "formation_energy_in_r2scan_ev": 10.59, "bonds_of_the_added_Pt": "O at 1.89, O at 1.93, O at 1.97, O at 1.98, O at 1.98, O at 2.08 Å", "atoms_with_most_spin": [{"atom": "O61", "spin": 0.74, "from_the_added_atom_angstrom": 1.9, "bonds": "Pt at 1.89, Ta at 2.10 Å"}, {"atom": "Pt105", "spin": 0.17}], "other_minima": [{"uncorrected_energy_over_this_in_hse06_ev": 1.21, "unpaired_electrons": 3}, {"uncorrected_energy_over_this_in_hse06_ev": 1.58, "unpaired_electrons": 3}], "unpaired_electrons_tried_in_either_method": [1, 3, 5], "starts": {"HSE06": 6, "r²SCAN": 11}, "largest_force_ev_per_angstrom": 0.015, "relaxed_positions_of_atoms_that_moved_over_0.15_angstrom": {"O23": [9.62, 6.2, 5.35]}}, {"charge": "−1", "unpaired_electrons": 0, "carriers": "on or beside the defect", "lowest_of_the_charges_tried_at_fermi_levels": "above 1.42 eV and below 3.29 eV", "formation_energy_in_r2scan_ev": 11.39, "correction_included_in_hse06_ev": 0.06, "bonds_of_the_added_Pt": "O at 1.92, O at 1.92, O at 1.97, O at 1.98, O at 1.98, O at 2.08 Å", "unpaired_electrons_tried_in_either_method": [0, 2, 4], "starts": {"HSE06": 1, "r²SCAN": 11}, "largest_force_ev_per_angstrom": 0.022, "relaxed_positions_of_atoms_that_moved_over_0.15_angstrom": {"O61": [8.29, 5.17, 3.7], "Pt105": [6.7, 4.09, 3.82]}}, {"charge": "−2", "unpaired_electrons": 1, "carriers": "on or beside the defect", "lowest_of_the_charges_tried_at_fermi_levels": "above 3.29 eV and below 3.36 eV", "formation_energy_in_r2scan_ev": 13.92, "correction_included_in_hse06_ev": 0.26, "bonds_of_the_added_Pt": "O at 1.93, O at 1.95, O at 1.96, O at 2.00, O at 2.23 Å", "atoms_with_most_spin": [{"atom": "Pt105", "spin": 0.67}, {"atom": "O59", "spin": 0.14, "from_the_added_atom_angstrom": 2.2, "bonds": "Ta at 1.81, Pt at 2.23 Å"}], "unpaired_electrons_tried_in_either_method": [1, 3], "starts": {"HSE06": 1, "r²SCAN": 12}, "largest_force_ev_per_angstrom": 0.042, "relaxed_positions_of_atoms_that_moved_over_0.15_angstrom": {"O4": [6.12, 5.18, 5.84], "O18": [5.53, 1.31, 1.12], "O20": [5.96, 4.77, 8.24], "O41": [5.93, 5.11, 2.18], "O59": [7.51, 2.66, 2.17], "Ta90": [5.14, 6.34, 6.85]}}, {"charge": "−3", "unpaired_electrons": 0, "carriers": "on or beside the defect", "lowest_of_the_charges_tried_at_fermi_levels": "above 3.36 eV and below 4.83 eV", "formation_energy_in_r2scan_ev": 16.54, "correction_included_in_hse06_ev": 0.6, "bonds_of_the_added_Pt": "O at 1.93, O at 1.95, O at 1.96, O at 1.99 Å", "unpaired_electrons_tried_in_either_method": [0, 2], "starts": {"HSE06": 1, "r²SCAN": 14}, "largest_force_ev_per_angstrom": 0.024, "relaxed_positions_of_atoms_that_moved_over_0.15_angstrom": {"O1": [6.05, 0.31, 3.31], "O3": [4.28, 4.94, -0.11], "O4": [6.2, 5.29, 6.03], "O11": [3.67, 2.81, 1.48], "O13": [4.03, 9.67, 1.33], "O18": [5.06, 0.82, 0.78], "O19": [4.56, 2.35, 9.99], "O20": [5.89, 4.7, 8.34], "O24": [10.06, 3.06, 5.9], "O27": [10.34, 3.56, 3.24], "O28": [7.07, 9.88, 12.63], "O29": [2.55, 3.97, 9.32], "O34": [7.46, 3.25, 5.26], "O39": [8.71, 1.27, 3.71], "O41": [5.93, 5.0, 2.12], "O51": [6.85, 3.71, 10.68], "O57": [7.86, 0.79, 0.23], "O58": [3.1, 0.81, 3.49], "O59": [6.73, 2.24, 1.73], "O61": [8.31, 5.16, 3.55], "O63": [5.11, 2.91, 3.8], "O67": [5.28, 7.71, 2.17], "Ta76": [8.76, 10.11, 11.12], "Ta77": [4.64, 1.61, 2.67], "Ta78": [6.32, 1.85, 10.94], "Ta88": [5.58, 8.8, 0.61], "Ta90": [5.11, 6.4, 6.91], "Ta91": [6.3, 5.4, 10.02], "Ta96": [10.29, 2.09, 4.31], "Ta97": [7.58, 0.64, 2.3]}}, {"charge": "−4", "unpaired_electrons": 1, "carriers": "on or beside the defect", "lowest_of_the_charges_tried_at_fermi_levels": "above 4.83 eV", "formation_energy_in_r2scan_ev": 20.42, "correction_included_in_hse06_ev": 0.81, "bonds_of_the_added_Pt": "O at 1.98, O at 2.01, O at 2.28, O at 2.44, Ta at 2.65 Å", "atoms_with_most_spin": [{"atom": "Pt105", "spin": 0.72}], "unpaired_electrons_tried_in_either_method": [1, 3], "starts": {"HSE06": 1, "r²SCAN": 11}, "largest_force_ev_per_angstrom": 0.044, "relaxed_positions_of_atoms_that_moved_over_0.15_angstrom": {"O3": [4.41, 4.53, 0.4], "O4": [6.21, 5.11, 5.99], "O11": [3.25, 2.34, 1.51], "O12": [9.84, 8.41, 9.29], "O13": [4.01, 9.74, 1.31], "O16": [3.58, 5.5, 2.85], "O17": [3.02, 0.27, 9.09], "O18": [5.56, 1.43, 1.2], "O20": [6.18, 4.77, 8.47], "O22": [9.62, -0.07, 6.86], "O25": [3.81, 6.98, 4.86], "O30": [0.12, 6.5, 7.55], "O36": [0.24, 6.71, 10.34], "O38": [0.99, 6.02, 2.82], "O41": [6.89, 5.41, 0.94], "O44": [1.68, 1.94, 10.76], "O45": [2.27, 7.8, 9.27], "O47": [2.51, 7.38, 0.97], "O48": [8.33, 6.31, 9.83], "O49": [4.61, 10.59, 7.58], "O50": [6.95, 0.35, 6.31], "O51": [7.09, 3.59, 10.43], "O52": [0.36, 8.24, 1.44], "O55": [5.41, 6.85, 11.07], "O59": [7.52, 2.72, 2.31], "O62": [7.29, 8.87, 10.48], "O63": [4.88, 3.19, 3.7], "O64": [3.17, 8.61, 7.1], "O65": [7.76, 9.12, 5.08], "O67": [5.48, 7.65, 2.12], "O68": [6.26, 7.1, 8.8], "O75": [5.73, 7.85, 6.47], "Ta83": [8.03, 8.01, 8.77], "Ta84": [9.99, 5.48, 3.47], "Ta87": [3.2, 9.44, 8.86], "Ta88": [5.49, 8.79, 0.54], "Ta90": [5.42, 6.18, 7.26], "Ta91": [6.72, 5.57, 10.26], "Ta92": [5.16, 5.79, 1.76], "Ta99": [0.39, 7.78, 8.83], "Ta102": [2.3, 5.81, 4.29], "Ta103": [6.16, 9.66, 6.02], "Pt105": [6.5, 4.35, 3.52]}}]}